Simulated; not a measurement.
{"formula": "Co3MnSe4", "space_group": "P-43m", "property": "magnetic ground state among collinear orders", "method": {"name": "r²SCAN", "program": "dft", "known_error": "On insulators without a U in our tests, it told rightly whether a magnet has a net moment or is an antiferromagnet in 124 of 135, missed measured ordered moments by 0.4 μB on average, and gave an order to 9 of 22 that really have none. Its competing phases and elements may have used one too. Put on one zero, their energies agreed within 0.13 meV per atom in nine of ten, but about one magnetic run in fifty ended in another state."}, "notes": ["The moments are spins alone, and a site's is that within a sphere whose radius is about 0.4 of its atom's shortest bond.", "r²SCAN's large moments can open a gap in a chalcogenide or pnictide of Fe, Co or Ni that is really a metal, as FeSe is, though a real gap may also be over twice as wide."], "caution": "Some of these results are doubtful; see the notes after them.", "values": {"magnetic_order": "antiferromagnetic", "kind_of_order_is_decided_in_this_method": true, "net_moment_μB_per_formula_unit": 0.0, "site_moments_μB": {"Co": [2.22, -2.22, 2.16, -2.16], "Mn": [3.71, -3.71], "Se": [0.11, -0.11, 0.05, -0.05]}, "list_of_orders": [{"order": "spins opposed in 5/6 of the Co–Mn pairs at 2.81 Å and 1/3 of the Co–Co pairs at 3.97 Å", "energy_meV_per_magnetic_atom": -3.8}, {"order": "Co opposed to Mn (spins opposed in all of the Co–Mn pairs at 2.81 Å and none of the Co–Co pairs at 3.97 Å)", "energy_meV_per_magnetic_atom": 0}, {"order": "the ground state's order (spins opposed in 2/3 of the Co–Mn pairs at 2.81 Å and half of the Co–Co pairs at 3.97 Å)", "energy_meV_per_magnetic_atom": 5.9}]}, "structure": {"cell": {"a": 5.556}, "sites": [["Co", "3c", 0, 0.5, 0.5], ["Mn", "1b", 0.5, 0.5, 0.5], ["Se", "4e", 0.244, 0.244, 0.244]], "relaxed_in": "r²SCAN", "starting_structure": "a calculated one from the Alexandria database"}, "ground_state": {"method": "r²SCAN", "program": "dft", "energy_above_hull_meV_per_atom": 66}, "notes_on_the_results": {"notes": ["By their coarse meshes of k-points, the list's energies can be several meV off.", "Spins are opposed in 2/3 of the Co–Mn pairs at 2.78 Å and in half of the Co–Co pairs at 3.93 Å.", "This is the lowest state found from eight collinear starts. The list's distances and energies, per Co or Mn atom, are from rougher runs with fewer k-points, on the structure relaxed from parallel spins. With the two compared states relaxed and with the full k-points, this state lies 12.1 meV per Co or Mn atom below the state that parallel spins led to. The order that is lowest in the list ends 0.4 meV per Co or Mn atom above this one. Some spins of a parallel start turned over by themselves, so there is no relaxed parallel state to compare with. The list leaves out further states, from +26 up.", "In its magnetic order, a distortion strains the crystal by up to 1.8% and shifts atoms by up to 0.06 Å, which is averaged out in the structure that is given. Before that averaging, 1/3 of Co has 4 Se (3 at 2.41 and 1 at 2.44 Å) and 2/3 has 4 Se at 2.39 to 2.46 Å."]}}